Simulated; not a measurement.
{"formula": "ZnAs", "space_group": "Pbca", "property": "point defect", "of": {"defect": "Ge on As's site"}, "method": {"name": "DD-RSH-CAM supercell at one k-point, with the atoms held where r²SCAN left them after a search in PBEsol, and corrected for its size", "program": "VASP 6.6.1, with our DFT code for the band gap and the permittivities, and pydefect 0.10.1 for the correction", "known_error": "Four deep acceptors' levels were 0.4 to 1.2 eV deeper than measured."}, "notes": ["Charges from +1 to −1 were calculated, in a supercell of 64 atoms whose images lie 11.4 Å apart. There, at one mean-value k-point, away from Γ, VASP relaxed nine defect structures with PBEsol, and then, with r²SCAN, the best at each charge that the defect held. A relaxation stops, often at its first step in the second functional, once it is predicted to gain under 4 meV more in the first or 8 meV in the second, and that gain is counted. One that runs out of steps may have up to 50 meV left. The size correction (after Kumagai and Oba) uses a static permittivity of 21 to 25 by axis.", "Only the nearest neighbours are listed, so longer bonds may be left out.", "A shallow level's depth isn't the hybrid's own, since the model takes its mass and permittivity from the study in r²SCAN."], "values": {"host_band_gap_eV": 0.86, "stable_charges": [0, -1], "transition_levels": [{"charges": "0/-1", "above_valence_band_eV": 0.0, "below_conduction_band_eV": 0.86, "kind": "shallow acceptor"}]}, "structure": {"cell": {"a": 5.676, "b": 7.24, "c": 7.563}, "sites": [["Zn", "8c", 0.0361, 0.1149, 0.1333], ["As", "8c", 0.1367, 0.5738, 0.8991]], "relaxed_in": "r²SCAN", "starting_structure": "a measured one from the Crystallography Open Database"}, "ground_state": {"method": "r²SCAN", "program": "our DFT code", "energy_above_hull_meV_per_atom": 23, "magnetic_order": "none"}, "notes_on_the_results": {"notes": ["VASP then ran DD-RSH-CAM on two of the defect's structures and on the perfect cell, with the atoms held. Those are the states that were stable in r²SCAN or might become so, and the hybrid hasn't tested any other charge. The valence-band top is the perfect cell's highest level, moved by r²SCAN's step from its k-point to the true top, and the gap of 0.9 eV is DD-RSH-CAM's by our DFT code. DD-RSH-CAM's share of exact exchange falls from 100% at short range to 6% at long range, which is the inverse of the crystal's electronic permittivity, and is half way between at 0.4 Å.", "As the Fermi level rises through the gap, the defect's charge goes from 0 to −1. (0/−1) is shallow: no deeper state of its hole was found, and a hydrogen-like model with a calculated band mass of 0.32 free-electron masses binds it by under 0.01 eV. No positive state was found to be stable in the gap.", "Counting from the valence-band top, the study from r²SCAN's energies, in HSE06's gap of 0.9 eV, has (0/−1) shallow, under 0.01 eV from the valence-band top by a hydrogen-like model.", "At a charge of −1, it has 4 Zn at 2.43 to 2.57 Å and 1 As at 2.46 Å, where As had 1 As at 2.43 Å and 4 Zn at 2.47 to 2.66 Å.", "The remaining notes are on the crystal's structure and ground state.", "At its size, the gap in r²SCAN is typically 20 to 40% too narrow, by our tests, and can be under half the real one."]}, "run_times": {"this_property": ["Our DFT code, r²SCAN DFPT permittivity and Born charges with their ground state (16 atoms, 72 k-points, 336-point k-mesh for the density and further k-points of its own for the field's response): 2.2 min on 16 vCPUs (Intel Xeon).", "Our DFT code, RPA@r²SCAN dielectric matrix at one q-point with its ground state (16 atoms, 2 k-points, 1,297 empty bands, 150 eV screening cutoff): 53 s on 16 vCPUs (AMD EPYC).", "Our DFT code, DD-RSH-CAM single point (16 atoms, 54 k-points): 2.0 min on 16 vCPUs (AMD EPYC).", "Our DFT code, DD-RSH-CAM's screened stand-in single point with band energies (16 atoms, 54 k-points, bands at 7 k-points): 6.1 min on 16 vCPUs (AMD EPYC).", "Our DFT code, r²SCAN single point (16 atoms, 36 k-points): 6 s on 4 vCPUs (Intel Xeon 6975P-C).", "Our DFT code, HSE06 single point with band energies (16 atoms, 54 k-points, bands at 7 k-points): 4.7 min on 16 vCPUs (AMD EPYC).", "Our DFT code, r²SCAN single point with band energies (16 atoms, 64 k-points, bands at 4 k-points): 10 s on 4 vCPUs (Intel Xeon 6975P-C).", "Our DFT code, r²SCAN DFPT Γ-point phonons, permittivity and Born charges with their ground state (16 atoms, 72 k-points, 336-point k-mesh for the density and further k-points of its own for the field's response): 9 s on one H100 GPU.", "pydefect, finite-size charge corrections, 11 runs: 2 to 3 s each on 4 vCPUs (AMD EPYC), summing to 26 s.", "Its runs, timed or not, include those on the perfect crystal, and the semilocal search for the defect's structures."]}}